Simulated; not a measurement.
{"reaction": "GaMe2(OSiH3) → GaMe2 + OSiH3", "what": "Loss of OSiH3 from dimethyl(siloxo)gallium as a radical, in the gas", "ligands": {"Me": "methyl", "OSiH3": "siloxo"}, "about": "Each species is calculated as one uncharged molecule in vacuum, in its lowest form found, whatever its form in a real solid, liquid or vapour. Molecules are chosen to fill series, and some have never been made.", "series": ["Loss of OSiH3 from MMe2(OSiH3) as a radical, in the gas", "Loss of X from GaMe2X as a radical, in the gas"], "method": {"program": "The DFT code, in Gaussian basis sets, with all electrons and scalar relativity (X2C).", "structures": "Shapes, conformers and spins were searched with the learned potential OrbMol-v2. The lowest few of each spin were then relaxed in PBE0-D3(BJ), which also gave the harmonic vibrations. That used x2c-TZVPPall on C and H, and the energies' basis on other atoms.", "energies": "Single points on those structures, each with a search for lower electronic states, in x2c-TZVPPall (quadruple zeta from K on) with added diffuse functions, and with no counterpoise correction. Open shells are unrestricted, and so is a singlet where that lowers it. Each species has the spin that is lowest in ωB97M-V, which is the main method. ωB97M(2) is a double hybrid.", "CCSD(T)": "On restricted Hartree–Fock orbitals, in x2c-TZVPPall, plus MP2's change on going to x2c-QZVPPall with added diffuse functions. Hf to Hg instead have cc-pwCVTZ-PP and cc-pwCVQZ-PP, with core potentials. The valence is correlated, with any shells just under it, and the rest is frozen. It isn't extrapolated to a complete basis.", "thermal_terms": "An ideal gas at 1 bar, of rigid rotors with PBE0-D3(BJ)'s unscaled harmonic vibrations. The entropy of modes under about 100 cm⁻¹ is damped by Grimme's formula. Only one conformer counts, so entropies and free energies of floppy molecules are rough. All the methods share these terms, and the spin–orbit shift.", "charges_and_bond_orders": "Intrinsic charges and spin populations come from the DFT code's own form of intrinsic atomic orbitals, and bond orders are Wiberg–Mayer indices in similar orbitals.", "spin_orbit_coupling": "Only degenerate radicals' first-order lowering is counted, from their PBE0 orbitals, or for a free atom from the DFT code's built-in PBE atom."}, "check_against_measurements": "This reaction counts as unchecked, as the check had too few cases like it. On 36 measured main-group bond enthalpies (nearly all to H, halogens or alkyls, and none of them to Ga or In), ωB97M-V is off by a mean of 10 kJ/mol (3.1%), and passes the marks that were set beforehand.", "check_of_the_search": "Of 139 random reactions that were searched again, with 2.5 times the effort and other random starts, 0 of 263 species and 2 of 32 saddles came out over 4 kJ/mol lower. The largest fall in a barrier was 41 kJ/mol (13%). The reaction enthalpies moved by a mean of 0.1 kJ/mol (0.04%). That leaves out 1 whose repeat hadn't ended.", "products_less_reactants": {"enthalpy_at_298_K_kJ_per_mol": {"ωB97M-V": 473.5, "PBE0-D3(BJ)": 459.0, "r²SCAN-D4": 456.6, "ωB97M(2)": 484.9, "CCSD(T)": 489.4}, "agreement": "The 5 values agree on its sign. They span 33 kJ/mol, or 7% of ωB97M-V's.", "its_parts_kJ_per_mol": {"ωB97M-V electronic energy": 486.6, "spin–orbit shift": -0.7, "PBE0-D3(BJ) zero-point energy": -13.7, "heating to 298 K": 1.3}, "PBE0-D3(BJ)_entropy_at_298_K_J_per_mol_K": 157, "ωB97M-V_Gibbs_energy_at_1_bar_kJ_per_mol": {"298 K": 427, "500 K": 392, "700 K": 358}, "D3(BJ)_dispersion's_part_of_PBE0's_value_kJ_per_mol": 6.7}, "the_broken_bond_in_PBE0-D3(BJ)": {"ligand": "OSiH3", "distances_Å": {"Ga–O": 1.798}, "bond_order": 0.79, "relaxed_force_constant_N_per_m": 323, "ligand's_intrinsic_charge_e": -0.49, "ligand's_Bader_charge_e": -0.71, "electronic_energy_to_part_the_unrelaxed_fragments_kJ_per_mol": 486, "their_relaxation_afterwards_kJ_per_mol": {"the rest": -8, "the ligand": -6}}, "ceilings_on_the_rate": {"method": "A rough ceiling, as no path was searched: the equilibrium constant, times the rate at which the two products would rejoin if every collision of hard spheres 5 Å across did so, and at most kT/h. A barrier to rejoining, a change of spin or the need to line up makes the real rate lower, perhaps by powers of ten. It's the forward rate alone, in the high-pressure limit, so a small molecule at a reactor's pressure can be far slower, and a surface far faster. The rates aren't checked against measurements, and an error of 10 kJ/mol changes one 8-fold at 300 °C. The methods share their entropies, whose error can be tenfold too, and isn't in the spread.", "200 °C": {"log10_of_the_rate_per_s": {"ωB97M-V": -34.0, "PBE0-D3(BJ)": -32.4, "r²SCAN-D4": -32.1, "ωB97M(2)": -35.3, "CCSD(T)": -35.8}, "spread_across_methods_in_powers_of_ten": 3.6, "in_ωB97M-V": {"set_by": "the products' parting", "ΔH_kJ_per_mol": 473, "log10_of_the_prefactor_of_exp(−ΔH/RT)_per_s": 18.2}}, "300 °C": {"log10_of_the_rate_per_s": {"ωB97M-V": -24.8, "PBE0-D3(BJ)": -23.5, "r²SCAN-D4": -23.3, "ωB97M(2)": -25.9, "CCSD(T)": -26.3}, "spread_across_methods_in_powers_of_ten": 3.0, "in_ωB97M-V": {"set_by": "the products' parting", "ΔH_kJ_per_mol": 472, "log10_of_the_prefactor_of_exp(−ΔH/RT)_per_s": 18.2}}, "400 °C": {"log10_of_the_rate_per_s": {"ωB97M-V": -18.4, "PBE0-D3(BJ)": -17.3, "r²SCAN-D4": -17.1, "ωB97M(2)": -19.3, "CCSD(T)": -19.6}, "spread_across_methods_in_powers_of_ten": 2.5, "in_ωB97M-V": {"set_by": "the products' parting", "ΔH_kJ_per_mol": 471, "log10_of_the_prefactor_of_exp(−ΔH/RT)_per_s": 18.1}}}, "species": [{"species": "GaMe2(OSiH3)", "name": "dimethyl(siloxo)gallium", "formula": "C2H9GaOSi", "spin": "singlet", "starts_relaxed": {"by the learned potential": 24, "by DFT, until clearly higher": 3}, "in_PBE0-D3(BJ)": {"bonds_to_the_centre": [{"ligand": "Me", "count": 2, "distances_Å": {"Ga–C": 1.941}, "bond_order": 0.89, "relaxed_force_constant_N_per_m": 246, "ligand's_intrinsic_charge_e": -0.28}, {"ligand": "OSiH3", "count": 1, "distances_Å": {"Ga–O": 1.798}, "bond_order": 0.79, "relaxed_force_constant_N_per_m": 323, "ligand's_intrinsic_charge_e": -0.49}], "angles_degrees": {"C–Ga–C": [134], "C–Ga–O": [112, 115]}, "centre's_charge_e": {"intrinsic": 1.06, "Bader": 1.49}, "dipole_moment_D": 2.42, "highest_filled_level_eV": -7.76, "orbital_gap_eV": 7.17, "zero_point_energy_kJ_per_mol": 264.2, "entropy_at_298_K_J_per_mol_K": 418, "strongest_harmonic_infrared_bands_[cm⁻¹,km/mol]": [[955, 132], [987, 304], [1021, 369], [2170, 142], [2197, 293]], "atoms_Å": "Ga 0.000 0.000 0.000; C 0.223 -0.740 -1.781; H -0.359 -1.649 -1.931; H 1.278 -0.961 -1.952; H -0.079 0.002 -2.522; C -1.040 -0.534 1.556; H -1.718 0.272 1.844; H -1.623 -1.436 1.370; H -0.373 -0.714 2.402; Si 1.273 2.585 1.388; O 0.975 1.494 0.224; H 2.738 2.707 1.622; H 0.749 3.923 1.001; H 0.634 2.204 2.683"}}, {"species": "GaMe2", "name": "dimethylgallium", "formula": "C2H6Ga", "spin": "doublet", "⟨S²⟩_in_ωB97M-V": 0.752, "starts_relaxed": {"by the learned potential": 16, "by DFT, until clearly higher": 1}, "in_PBE0-D3(BJ)": {"bonds_to_the_centre": [{"ligand": "Me", "count": 2, "distances_Å": {"Ga–C": 1.987}, "bond_order": 0.91, "relaxed_force_constant_N_per_m": 194, "ligand's_intrinsic_charge_e": -0.29}], "angles_degrees": {"C–Ga–C": [119]}, "centre's_charge_e": {"intrinsic": 0.59, "Bader": 0.81}, "centre's_intrinsic_spin_population": 0.76, "dipole_moment_D": 0.6, "highest_filled_level_eV": -4.92, "orbital_gap_eV": 3.0, "zero_point_energy_kJ_per_mol": 183.1, "entropy_at_298_K_J_per_mol_K": 323, "strongest_harmonic_infrared_bands_[cm⁻¹,km/mol]": [[501, 15], [542, 47], [774, 46], [3034, 21], [3117, 23]], "atoms_Å": "Ga 0.000 0.000 0.000; C -1.288 1.513 0.033; H -2.284 1.221 0.361; H -0.901 2.288 0.702; H -1.352 1.936 -0.973; C 1.880 0.365 -0.533; H 2.501 -0.528 -0.547; H 2.306 1.087 0.170; H 1.880 0.819 -1.527"}}, {"species": "OSiH3", "name": "siloxyl radical", "formula": "H3OSi", "smiles": "[O][SiH3]", "spin": "doublet", "⟨S²⟩_in_ωB97M-V": 0.754}], "run_times": ["search over shapes, conformers and spins, with the learned potential OrbMol-v2, 3 runs (5 to 14 atoms): 13 to 67 s each on 4 vCPUs (AMD EPYC).", "PBE0-D3(BJ) relaxations and vibrations, in the DFT code, 3 runs (5 to 14 atoms): 57 to 324 s each on 4 vCPUs (AMD EPYC).", "single points in four functionals, with PBE0's charges and bond orders, in the DFT code, 3 runs (5 to 14 atoms): 24 to 111 s each on 4 vCPUs (AMD EPYC).", "CCSD(T) in a triple-zeta basis, and MP2 in a quadruple-zeta one, in the DFT code (14 atoms): 66 s on 16 vCPUs (AMD EPYC).", "CCSD(T) in a triple-zeta basis, and MP2 in a quadruple-zeta one, in the DFT code (9 atoms): 42 s on 8 vCPUs (AMD EPYC).", "CCSD(T) in a triple-zeta basis, and MP2 in a quadruple-zeta one, in the DFT code (5 atoms): 19 s on 4 vCPUs (AMD EPYC).", "PBE0-D3(BJ) single points of the two unrelaxed fragments, in the DFT code (9 atoms): 12 s on 4 vCPUs (AMD EPYC)."]}